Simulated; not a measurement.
{"formula": "Ag2CrF8", "space_group": "P-1", "property": "electronic permittivity and Born charges", "method": {"name": "HSE06 perturbation theory, with the ions held, on the structure from r²SCAN, in its magnetic order", "program": "dft", "known_error": "In our tests of HSE06 on 15 magnetic insulators, beside four in which it gave no value or didn't finish, the electronic permittivity was typically 6% from the measured one, and no crystal's mean error was much over 10%, except in two compounds of Eu, whose values were 20 and 51% too high, but no tested crystal had a moment on a 4d or 5d metal."}, "notes": ["The indices and the reflectance, at normal incidence, hold well below the gap and above the vibrations, and the polarisability is by Clausius and Mossotti's relation. A single permittivity is a mean over directions, and the single index and the reflectance follow from the mean electronic permittivity. The principal indices are listed lowest first, and the birefringence is their spread.", "Tensors have x along a and y in the plane of a and b, and a Born tensor is that of the atom at its site's listed position, with a row for each direction of the field. An element's sites are numbered in the structure's order.", "The remaining notes are on the crystal's structure and ground state.", "r²SCAN can choose the wrong magnetic order, or give one to a crystal that really has none."], "caution": "Some of these results are doubtful; see the notes after them.", "values": {"electronic_permittivity": 4.2, "refractive_index": 2.05, "principal_refractive_indices": [1.729, 1.956, 2.407], "birefringence": 0.678, "reflectance_below_the_gap": 0.119, "electronic_polarisability_Å3_per_formula_unit": 17.2, "electronic_permittivity_tensor": [[5.79, 0.02, 0.07], [0.02, 3.01, 0.13], [0.07, 0.13, 3.81]], "born_charges_e": [{"site": "Ag", "mean": 2.97, "tensor": [[3.69, -0.02, 0.14], [-0.02, 2.37, 0.13], [0.01, 0.04, 2.84]]}, {"site": "Cr", "mean": 4.61, "tensor": [[3.87, -0.06, 0.33], [0.02, 5.11, -0.24], [0.38, 0.47, 4.84]]}, {"site": "F1", "mean": -1.23, "tensor": [[-0.81, 0.01, 0.48], [0.02, -0.56, -0.07], [0.89, -0.1, -2.33]]}, {"site": "F2", "mean": -1.29, "tensor": [[-0.9, 0.51, -0.42], [0.63, -1.78, 0.92], [-0.52, 0.74, -1.2]]}, {"site": "F3", "mean": -1.3, "tensor": [[-0.81, -0.47, -0.3], [-0.64, -1.83, -0.85], [-0.57, -0.94, -1.27]]}, {"site": "F4", "mean": -1.44, "tensor": [[-3.11, 0, -0.06], [-0.01, -0.77, -0.01], [0, 0.03, -0.45]]}]}, "structure": {"cell": {"a": 4.219, "b": 5.315, "c": 6.708, "alpha": 68.28, "beta": 90.03, "gamma": 91.8}, "sites": [["Ag", "2i", 0.2291, 0.2916, 0.4131], ["Cr", "1a", 0, 0, 0], ["F", "2i", 0.2525, 0.0986, 0.7564], ["F", "2i", 0.2283, 0.7101, 0.1308], ["F", "2i", 0.2413, 0.2018, 0.1084], ["F", "2i", 0.2692, 0.7044, 0.5711]], "relaxed_in": "r²SCAN", "starting_structure": "a calculated one from the Alexandria database"}, "ground_state": {"method": "r²SCAN", "program": "dft", "energy_above_hull_meV_per_atom": 55, "magnetic_order": "antiferromagnetic"}, "notes_on_the_results": {"notes": ["Where the gap without exact exchange is narrow or closed, as it is here, HSE06's electronic permittivity can be far off.", "The structure's stability wasn't tested in HSE06. In r²SCAN+U a vibration at Γ is imaginary, at 64i cm⁻¹.", "The remaining notes are on the crystal's structure and ground state.", "Without a U, the gap in r²SCAN of a compound with moments on an open d shell can be several times too narrow."]}, "run_times": {"this_property": ["HSE06 single point (22 atoms, 36 k-points, spin-polarised): 54 s on 16 vCPUs (AMD EPYC).", "HSE06 DFPT permittivity and Born charges with their ground state (22 atoms, 36 k-points, further k-points of its own for the field's response, spin-polarised): 47 min on 32 vCPUs (Intel Xeon).", "Together these used 25 vCPU-hours."]}}